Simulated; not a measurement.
{"formula": "Nb2NiRuSn2", "space_group": "I-42d", "property": "elastic stiffness", "method": {"name": "r²SCAN, from the stresses under strains of about 1% with the atoms relaxed, at 0 K", "program": "dft", "known_error": "In our tests of r²SCAN on semiconductors and insulators without moments, the bulk modulus was typically 6% from the measured one (167 crystals), and the shear modulus 4%, mostly too high (57)."}, "notes": ["The constants are the independent ones, in Voigt's notation, with x along a and y in the plane of a and b.", "The first three moduli are a polycrystal's, as Hill's means of Reuss's and Voigt's bounds, and they give the sound speeds and the Debye temperature. The hydrostatic bulk modulus is a single crystal's, in the limit of zero pressure. The minimum conductivity is Cahill's estimate of what vibrations alone would carry in the same solid fully disordered, at high temperature, and isn't the crystal's.", "An elastically stable crystal can still have unstable vibrations.", "The values leave out spin–orbit coupling.", "The remaining notes are on the crystal's structure and ground state.", "In an intermetallic compound, boride, carbide or silicide of a transition metal, the gap in r²SCAN can be too wide as well as too narrow."], "structure": {"cell": {"a": 6.085, "c": 12.134}, "sites": [["Nb", "8d", 0.2532, 0.25, 0.125], ["Ni", "4a", 0, 0, 0], ["Ru", "4b", 0, 0, 0.5], ["Sn", "8d", 0.7626, 0.25, 0.125]], "relaxed_in": "r²SCAN", "starting_structure": "a calculated one from the Open Quantum Materials Database"}, "values": {"bulk_modulus_GPa": 163, "shear_modulus_GPa": 73.7, "young_modulus_GPa": 192, "poisson_ratio": 0.3, "elastically_stable": true, "elastic_constants_GPa": {"C11": 269, "C12": 111, "C13": 110, "C33": 267, "C44": 70.5, "C66": 70.1}, "density_g_per_cm3": 8.62, "hydrostatic_bulk_modulus_GPa": 163, "bulk_modulus_bounds_GPa": [163, 163], "shear_modulus_bounds_GPa": [73.6, 73.9], "universal_anisotropy_index": 0.02, "bulk_over_shear_modulus": 2.21, "young_moduli_along_x_y_z_GPa": [204, 204, 204], "linear_compressibilities_along_x_y_z_per_TPa": [2.03, 2.03, 2.08], "longitudinal_sound_speed_km_per_s": 5.51, "transverse_sound_speed_km_per_s": 2.92, "mean_sound_speed_km_per_s": 3.27, "debye_temperature_K": 366, "minimum_lattice_thermal_conductivity_W_per_m_K": 0.9}, "ground_state": {"method": "r²SCAN", "program": "dft", "energy_above_hull_meV_per_atom": 0, "magnetic_order": "none"}, "run_times": {"this_property": ["r²SCAN relaxation in a fixed cell for the elastic constants, 4 runs (12 atoms, 11×11×11 k-mesh): from 3.7 min to 7.8 min (both of those: 5 steps) on 16 vCPUs (AMD EPYC), summing to 24 min."]}}